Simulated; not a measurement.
{"formula": "Ca2Pd7InP3", "space_group": "I-4m2", "property": "optical response and colour of a metal", "method": {"name": "r²SCAN", "program": "dft", "known_error": "In our tests on 21 metals, its reflectance near 633 nm missed the measured one by 4 percentage points in the median, but by 19 to 28 in copper, TiN and AuAl₂, and in an earlier test by 38 in VN."}, "notes": ["The spectrum is that of independent particles, without local fields or spin–orbit coupling. The free electrons' damping isn't calculated, but taken as 0.1 eV. The transitions between bands are smeared by 0.1 eV, and their lifetimes, which would smooth peaks and dips, are left out.", "A reflectance is a flat surface's at normal incidence, and the colour is that of its mirror reflection in daylight. They and ε are means over polarisations. The film is free-standing and has that mean ε, and the sunlight is AM1.5G. The sphere is far smaller than the wavelength, and a value for a range is a mean over photon energy. The dip is the lowest clear local minimum from 390 to 750 nm, and its place is only rough.", "The lowest plasmon is taken as the first energy at which ε₁ rises through zero with an ε₂ under 2, or under 5 if that zero is sharp. The strongest peak of energy loss can lie far higher. Over 8 eV ε₁ often grazes zero, so the plasmon can be many eV wide, and another zero could have counted. Its energy hasn't been tested against measurement."], "structure": {"cell": {"a": 4.109, "c": 26.459}, "sites": [["Ca", "4e", 0, 0, 0.3344], ["Pd", "2a", 0, 0, 0], ["Pd", "4e", 0, 0, 0.21], ["Pd", "4f", 0, 0.5, 0.0739], ["Pd", "4f", 0, 0.5, 0.5753], ["In", "2b", 0, 0, 0.5], ["P", "2c", 0, 0.5, 0.25], ["P", "4e", 0, 0, 0.122]], "relaxed_in": "r²SCAN", "starting_structure": "a guess, made by putting other elements into a structure that a learned potential had relaxed, and scaling its cell"}, "values": {"unscreened_plasma_energy_of_free_electrons_eV": 3.48, "least_unscreened_plasma_energy_over_polarisations_eV": 2.06, "polarisation_of_plasmon_and_onset": "across c", "lowest_plasmon_eV": 14.1, "interband_onset_eV": null, "reflectance_percent": {"450 nm": 49, "550 nm": 54, "633 nm": 53, "650 nm": 53}, "permittivity_at_633_nm": {"ε1": -2.0, "ε2": 17}, "dip_in_reflectance": {"wavelength_nm": 480, "reflectance_percent": 46}, "interband_ε2": {"0.5 eV": 35, "0.75 eV": 38, "1 eV": 43, "1.25 eV": 28, "1.5 eV": 20, "2 eV": 17, "3 eV": 7.7, "5 eV": 5.4}, "plasmonic_quality_−ε1/ε2_at_633_nm": 0.12, "colour_CIELAB": {"L*": 78, "a*": 1, "b*": 4, "C*": 4}, "sunlight_absorbed_by_an_opaque_piece_percent": 42, "daylight_through_a_10_nm_film_percent": 31, "width_of_hyperbolic_range_eV": 0.04, "absorption_of_a_small_sphere_in_water_um2_per_um3": {"400 to 700 nm": 22, "700 to 1350 nm": 6.4}, "mean_interband_ε2_from_800_to_2500_nm": 34}, "ground_state": {"method": "r²SCAN", "program": "dft", "energy_above_hull_meV_per_atom": 0, "magnetic_order": "none"}, "notes_on_the_results": {"notes": ["The free electrons' plasma energy is 3.48 eV (4.0 across c and 2.1 along c). The plasmon is given for light polarised across c, where the crystal conducts best. That polarisation's ε₁ first rises through zero at 2.56 eV, but with an ε₂ of 9.5 that is too damped to count as a plasmon. The lowest zero that is sharp, or has little loss, is the plasmon at 14.10 eV.", "For light polarised across c, the ε₂ of the transitions between bands is already over 1 at 0.3 eV, the lowest energy that is looked at, so no onset is given. A clear window, in which it stays under 1 just above the plasmon, is looked for only where the plasmon lies under 5 eV.", "At 633 nm, depending on the polarisation, it reflects 50% across c and 58% along c, a contrast of 7 points by the unrounded values.", "The absorption of a small sphere of it in water has no strong, clear peak between 0.5 and 5 eV, but rises to 62 μm² per μm³ by 5 eV. The sphere's plasmon needs ε₁ near −3.5 and a small ε₂.", "From 0.3 eV, the lowest energy that is looked at, to 1.04 eV, ε₁ is negative for one polarisation and positive for another, and that is the widest of several such stretches. But to count as hyperbolic it has to be larger in size than ε₂ in both, and no such range is 0.05 eV wide. Within that stretch it comes nearest at 0.48 eV, where ε is −57 + 51i across c and 37 + 33i along c."]}, "run_times": {"this_property": ["r²SCAN single point with independent-particle optics (13 atoms, 256 k-points, 128-point k-mesh for the optics, 204 bands, k·p interpolation between the k-points): 2.8 min on 4 vCPUs (AMD EPYC)."]}}